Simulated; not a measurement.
{"formula": "GaAlO3", "space_group": "Pna2_1", "property": "point defect", "of": {"defect": "interstitial H"}, "method": {"name": "DD-RSH-CAM supercell at one k-point, with the atoms held where r²SCAN left them after a search in PBEsol, and corrected for its size", "program": "VASP 6.6.1, with our DFT code for the band gap and the permittivities, and pydefect 0.10.1 for the correction", "known_error": "Hydrogen's levels were 0.13 eV from measured ones on average in eight semiconductors, though in wide gaps it came out deep where a shallow state is also seen."}, "notes": ["Charges from +1 to −1 were calculated, in a supercell of 80 atoms whose images lie 9.8 Å apart. There, at one mean-value k-point, away from Γ, VASP relaxed eleven defect structures with PBEsol, and then, with r²SCAN, the best at each charge that the defect held. A relaxation stops, often at its first step in the second functional, once it is predicted to gain under 4 meV more in the first or 8 meV in the second, and that gain is counted. One that runs out of steps may have up to 50 meV left. The size correction (after Kumagai and Oba) uses a static permittivity of 13.6 to 15.5 by axis.", "Only its likeliest places were calculated, so a lower one may have been missed. Only the nearest neighbours are listed, so longer bonds may be left out.", "In our tests on nine oxides of Zn, Cd or main-group metals, DD-RSH-CAM's gap was always wider than the measured one, by 0.7 eV on average. So this gap may be too wide, and levels may lie nearer one edge or both than is given.", "The remaining notes are on the crystal's structure and ground state.", "The gap in r²SCAN is typically 20 to 30% too narrow, by our tests."], "caution": "Some of these results are doubtful; see the notes after them.", "structure": {"cell": {"a": 4.94, "b": 8.513, "c": 9.063}, "sites": [["Ga", "4a", 0.1811, 0.1495, 0], ["Ga", "4a", 0.1848, 0.8421, 0.1862], ["Al", "4a", 0.1787, 0.4659, 0.2016], ["Al", "4a", 0.1888, 0.1576, 0.4093], ["O", "4a", 0.0175, 0.6793, 0.0592], ["O", "4a", 0.0301, 0.3359, 0.0597], ["O", "4a", 0.0372, 0.0126, 0.5605], ["O", "4a", 0.1491, 0.8308, 0.8223], ["O", "4a", 0.1511, 0.5073, 0.7909], ["O", "4a", 0.1685, 0.155, 0.7954]], "relaxed_in": "r²SCAN", "starting_structure": "a calculated one from the Materials Project"}, "values": {"host_band_gap_eV": 7.0, "stable_charges": [1, -1], "transition_levels": [{"charges": "+1/-1", "above_valence_band_eV": 6.06, "below_conduction_band_eV": 0.95}]}, "ground_state": {"method": "r²SCAN", "program": "our DFT code", "energy_above_hull_meV_per_atom": 30, "magnetic_order": "none"}, "notes_on_the_results": {"notes": ["VASP then ran DD-RSH-CAM on three of the defect's structures and on the perfect cell, with the atoms held. Those are the states that were stable in r²SCAN or might become so, and the hybrid hasn't tested any other charge. The valence-band top is the perfect cell's highest level, moved by r²SCAN's step from its k-point to the true top, and the gap of 7.0 eV is DD-RSH-CAM's by our DFT code. DD-RSH-CAM's share of exact exchange falls from 100% at short range to 29% at long range, which is the inverse of the crystal's electronic permittivity, and is half way between at 0.3 Å.", "As the Fermi level rises through the gap, the defect's charge goes from +1 to −1. (+1/−1) lies 6.06 eV above the valence-band top and 0.95 eV below the conduction-band bottom. It takes more than one electron at once (negative U), and there the charge 0 lies 0.92 eV higher by a hydrogen-like estimate.", "Counting from the valence-band top, the study from r²SCAN's energies, in HSE06's gap of 5.3 eV, has (+1/−1) at 4.73 eV. That puts (+1/−1) 0.55 eV below HSE06's conduction-band bottom.", "At a charge of +1, it has 1 O at 1.04 Å. At a charge of −1, it has 3 Ga at 1.66 to 1.99 Å.", "Another form of this crystal is 3 meV per atom lower, so this one may be unstable to a distortion that this supercell can't hold."]}, "run_times": {"this_property": ["Our DFT code, r²SCAN DFPT permittivity and Born charges with their ground state (40 atoms, 24 k-points, further k-points of its own for the field's response): 35 s on 16 vCPUs (AMD EPYC).", "Our DFT code, RPA@r²SCAN dielectric matrix at one q-point with its ground state (40 atoms, 2 k-points, 1,590 empty bands, 150 eV screening cutoff): 63 s on 16 vCPUs (AMD EPYC).", "Our DFT code, DD-RSH-CAM single point (40 atoms, 16 k-points): 3.3 min on 16 vCPUs (AMD EPYC).", "Our DFT code, DD-RSH-CAM's screened stand-in single point with band energies (40 atoms, 16 k-points, bands at 1 k-point): 2.8 min on 16 vCPUs (AMD EPYC).", "Our DFT code, r²SCAN single point (40 atoms, 24 k-points): 20 s on 4 vCPUs (AMD EPYC).", "Our DFT code, HSE06 single point with band energies (40 atoms, 16 k-points, bands at 1 k-point): 2.2 min on 16 vCPUs (AMD EPYC).", "Our DFT code, r²SCAN single point with band energies (40 atoms, 54 k-points, bands at 4 k-points): 14 s on 16 vCPUs (AMD EPYC).", "Our DFT code, r²SCAN DFPT Γ-point phonons, permittivity and Born charges with their ground state (40 atoms, 24 k-points, further k-points of its own for the field's response): 2.5 min on 16 vCPUs (AMD EPYC).", "pydefect, finite-size charge corrections, 19 runs: 2 to 3 s each on 4 vCPUs (AMD EPYC), summing to 49 s.", "Its runs, timed or not, include those on the perfect crystal, and the semilocal search for the defect's structures."]}}